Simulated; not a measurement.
{"formula": "Hf3Zr2Al", "space_group": "Cmmm", "property": "plasma frequency and Fermi velocity", "method": {"name": "r²SCAN", "program": "The DFT code and BoltzTraP2 26.3.1", "known_error": "In our tests on 28 metals, its plasma frequencies missed the measured ones by 13% in the median and were mostly too high, most of all in the magnets Fe and FeSn, at 1.7 and 2.6 times the measured."}, "notes": ["BoltzTraP2 interpolated the bands from 688 irreducible k-points. The sums over the Fermi surface are at 300 K, without spin–orbit coupling. The plasma frequency is Drude's, unscreened. All electrons are taken to have one mean free path λ, which isn't calculated. Correlations that make electrons heavier are left out."], "structure": {"cell": {"a": 4.388, "b": 13.401, "c": 4.358}, "sites": [["Hf", "2a", 0, 0, 0], ["Hf", "4i", 0, 0.3374, 0], ["Zr", "4j", 0, 0.1624, 0.5], ["Al", "2c", 0.5, 0, 0.5]], "relaxed_in": "r²SCAN", "starting_structure": "a calculated one from the Alexandria database"}, "values": {"plasma_frequency_eV": 3.29, "rms_fermi_velocity_1e5_m_per_s": 3.06, "resistivity_times_mean_free_path_1e-16_ohm_m2": 14.7, "lowest_plasma_frequency_eV": 3.01, "highest_plasma_frequency_eV": 3.49, "resistivity_times_mean_free_path_along_best_axis_1e-16_ohm_m2": 12.3, "resistivity_times_mean_free_path_along_worst_axis_1e-16_ohm_m2": 18.8}, "ground_state": {"method": "r²SCAN", "program": "dft", "energy_above_hull_meV_per_atom": 69, "magnetic_order": "none"}, "notes_on_the_results": {"notes": ["The plasma frequency is 3.49 eV along c, 3.34 along a and 3.01 along b, with a root mean square of 3.29. On their own k-mesh, these sums have 0.95 states per eV and atom at the Fermi level.", "The resistivity times λ is 12.3 × 10⁻¹⁶ Ω m² along c, 14.3 along a and 18.8 along b, with a harmonic mean of 14.7."]}, "run_times": {"this_property": ["r²SCAN single point with band energies (6 atoms, 324 k-points, bands at 116 k-points): 24 s on 4 vCPUs (Intel Xeon).", "r²SCAN single point with band energies, 4 runs (6 atoms, 324 k-points): from 5 s (bands at 264 k-points) to 25 s (bands at 688 k-points) on 16 vCPUs, summing to 57 s.", "BoltzTraP2, band interpolation and Boltzmann transport, 3 runs (6 atoms): from 3 s (6 bands, 116 irreducible k-points) to 5 s (7 bands, 688 irreducible k-points) on 4 vCPUs (AMD EPYC), summing to 11 s.", "Together these used 18 vCPU-minutes."]}}